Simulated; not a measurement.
{"formula": "GeSb2Te4", "space_group": "R3m", "property": "vacancy", "of": {"defect": "Ge vacancy", "charge": 0}, "method": {"name": "r²SCAN+rVV10 supercell, relaxed in a fixed cell", "program": "dft", "known_error": "In 25 pure metals the vacancy's energy was 0.3 eV from the measured one on average and up to 1.1 eV off, and five vacancies other than O's in compounds with a gap were 0.2 to 1.1 eV too low; no alloy or metallic compound was checked, and of magnetic compounds only two oxides, whose O vacancies were 0.3 and 0.9 eV too high."}, "notes": ["It is in a supercell of 63 atoms that repeats every 12.7 Å.", "This functional tends to spread holes that may really be localised, with a distortion and a deep level, and no starting structure was made to localise a single one.", "Only the neutral defect was calculated, though in a crystal with a gap a charged one may cost less.", "The values leave out spin–orbit coupling.", "The remaining notes are on the crystal's structure and ground state.", "Without spin–orbit coupling, a narrow gap in r²SCAN+rVV10 of a compound of Sb, Te, Hg or Tl can be too wide as well as too narrow.", "With spin–orbit coupling a gap in r²SCAN+rVV10 is usually too narrow, so it needn't be nearer the real one than the gap without."], "caution": "Some of these results are doubtful; see the notes after them.", "values": {"formation_energy_with_its_atom_put_in_its_element_eV": 0.48, "the_same_with_no_atom_moved_eV": 0.73, "element_as": "Ge (space group Fd-3m)", "change_of_net_moment_muB": 0.0}, "structure": {"cell": {"a": 4.223, "c": 42.779}, "sites": [["Ge", "3a", 0, 0, 0], ["Sb", "3a", 0, 0, 0.2422], ["Sb", "3a", 0, 0, 0.4816], ["Te", "3a", 0, 0, 0.1081], ["Te", "3a", 0, 0, 0.3663], ["Te", "3a", 0, 0, 0.6164], ["Te", "3a", 0, 0, 0.8624]], "relaxed_in": "r²SCAN+rVV10", "starting_structure": "a calculated one from the Materials Project"}, "ground_state": {"method": "r²SCAN+rVV10", "program": "dft", "energy_above_hull_meV_per_atom": 17, "magnetic_order": "none"}, "notes_on_the_results": {"notes": ["Relaxing moves the nearest atoms: 6 Te by 0.01 Å outwards on average.", "The crystal's gap in r²SCAN+rVV10 is 0.27 eV, and the vacancy leaves 2.0 holes in the valence band or near it. Electrons or holes crowd the band of so small a cell, and an estimate of that, 0.43 eV, has been taken off the energy. Even so, the vacancy's energy can lie 0.5 eV from a lone one's.", "A learned potential (PET-OMat) gave DFT its first guess, and found no other low minimum by pushing the atoms around this vacancy. Three further starting structures for DFT had a new bond between two of the vacancy's anions. Those gave no clearly lower form.", "The crystal lies above a mixture that has elemental Ge, so Ge's chemical potential in it may be above the element's, which would raise the energy by as much.", "The remaining notes are on the crystal's structure and ground state.", "The crystal's relaxation moved far from the starting structure.", "Another structure of this formula, one from Alexandria in space group R-3m, lies 9 meV per atom below the crystal."]}, "run_times": {"this_property": ["The learned potential PET-OMat, relaxations of a supercell with a vacancy (62 atoms, 1 defect position): 32 s on 16 vCPUs (AMD EPYC).", "r²SCAN+rVV10 relaxation in a fixed cell, 5 runs (9 k-points): from 96 s (63 atoms, 5 steps) to 2.7 min (62 atoms, 9 steps) on 16 vCPUs (AMD EPYC), summing to 11 min.", "r²SCAN+rVV10 single point, 12 runs: from 13 s (7 atoms, 216 k-points) to 2.6 min (63 atoms, 24 k-points) on 16 vCPUs (AMD EPYC), summing to 22 min.", "r²SCAN+rVV10 single point (7 atoms, 81 k-points): 13 s on 4 vCPUs (AMD EPYC).", "Together these used 8.8 vCPU-hours.", "Its runs, timed or not, include those on the perfect crystal, but not any shared ones behind its element's energy."]}}